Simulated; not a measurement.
{"material": "amorphous Hf₅₀Y₃₃Zr₁₇ oxynitride with 22% N", "nominal_atomic_percent": {"Hf": 18.85, "N": 13.71, "O": 48.6, "Y": 12.44, "Zr": 6.41}, "how_its_cells_were_made": "The learned potential PET-MAD-S 1.6 cooled 6 melts of about 100 atoms (starting temperature 4400 to 4500 K) at 98 to 99 K/ps, with its pressure corrected to DFT's, to 45% of their starting temperature, and then to 300 K in a few ps. VASP, in r²SCAN+rVV10 without spin, then relaxed each glass's atoms and volume at 0 K. Springs kept the hot anions from pairing. So fast a quench leaves more disorder than a real glass has, and the composition may really crystallise or unmix.", "cell": "Number 5 of 6. One cell's values scatter about the glass's.", "atoms_in_the_cell": {"Hf": 18, "N": 13, "O": 48, "Y": 13, "Zr": 6}, "structure": {"method": "A learned potential's quench, last relaxed in r²SCAN+rVV10 by our DFT code.", "cubic_cell_side_angstrom": 10.78, "positions_angstrom": {"Hf": [[8.72, 6.19, 5.36], [0.04, 6.06, 10.3], [3.29, 7.57, 8.19], [4.81, 7.85, 2.03], [4.91, 0.25, 2.69], [7.57, 7.87, 7.97], [2.44, 5.43, 1.72], [3.38, 3.23, 5.74], [4.75, 5.48, 3.79], [5.31, 8.33, 5.81], [7.47, 1.0, 1.16], [7.89, 9.64, 4.39], [0.01, 1.04, 5.27], [7.48, 6.0, 2.21], [2.64, 0.19, 7.9], [5.15, 2.09, 9.0], [2.19, 2.21, 0.1], [10.64, 7.39, 2.71]], "N": [[7.42, 9.37, 9.34], [9.45, 6.16, 1.28], [6.31, 1.73, 2.69], [4.46, 5.81, 1.32], [1.53, 4.35, 0.1], [4.26, 5.7, 8.72], [3.32, 3.95, 3.28], [3.28, 7.71, 6.15], [5.54, 9.84, 4.31], [6.0, 7.12, 3.54], [1.47, 6.4, 8.66], [10.73, 8.99, 1.59], [2.18, 9.23, 8.84]], "O": [[10.59, 5.59, 5.74], [9.53, 10.26, 5.3], [9.71, 2.12, 3.8], [0.92, 2.41, 1.82], [10.02, 1.91, 6.86], [8.73, 2.77, 0.97], [6.75, 7.51, 0.96], [9.77, 4.55, 9.28], [8.16, 4.43, 6.28], [8.53, 1.99, 9.01], [3.86, 3.22, 10.16], [4.06, 10.18, 6.6], [9.8, 7.63, 9.49], [3.83, 2.01, 7.3], [1.61, 1.9, 8.94], [6.73, 6.78, 6.17], [5.9, 10.27, 0.99], [5.57, 2.94, 5.67], [6.3, 4.43, 3.1], [9.18, 7.55, 6.81], [7.11, 9.29, 6.4], [1.38, 10.6, 6.35], [0.87, 5.48, 3.09], [3.45, 9.45, 2.25], [8.25, 10.43, 2.63], [6.41, 3.59, 8.66], [7.12, 6.14, 8.9], [1.53, 2.56, 5.08], [8.79, 7.7, 3.79], [3.27, 6.87, 3.28], [3.57, 1.58, 1.61], [0.92, 7.98, 4.42], [4.0, 0.45, 9.61], [5.32, 8.25, 8.05], [6.29, 2.05, 10.68], [1.45, 6.99, 0.89], [4.16, 5.11, 5.67], [1.23, 0.3, 3.65], [7.36, 0.9, 5.35], [9.12, 0.12, 0.29], [6.08, 0.66, 7.91], [9.98, 10.18, 8.27], [4.42, 8.11, 10.57], [2.02, 4.2, 6.96], [6.8, 4.81, 0.52], [1.17, 0.42, 0.31], [3.83, 1.2, 4.41], [8.66, 4.94, 3.65]], "Y": [[10.35, 4.01, 7.18], [10.44, 0.33, 2.08], [1.86, 6.13, 5.14], [7.54, 2.91, 4.35], [2.47, 9.48, 4.66], [0.21, 8.42, 7.73], [6.03, 4.93, 7.09], [8.72, 8.67, 0.33], [10.39, 1.0, 9.5], [8.22, 0.36, 7.39], [10.14, 3.96, 2.32], [1.99, 9.16, 0.44], [5.19, 3.36, 1.46]], "Zr": [[2.55, 4.65, 8.91], [5.5, 9.71, 9.68], [5.39, 0.8, 5.86], [8.03, 3.66, 9.96], [2.31, 2.1, 3.23], [5.55, 6.25, 10.27]]}}, "density": {"method": "The volume that VASP's r²SCAN+rVV10 gave after the learned potential's quench.", "known_error": "It was 4% from the measured density (root mean square) in 45 oxide glasses and dense films.", "g_per_cm3": 7.78}, "thermal_conductivity": {"method": "Calculated by the harmonic theory of Allen and Feldman, in r²SCAN+rVV10 without spin, by our plane-wave PAW DFT code. That relaxed the cell's atoms again at its volume, to 0.003 eV/Å, and found its force constants by perturbation theory, at 500 eV and Γ. They were interpolated to 4×4×4 wavevectors, with the long-ranged forces of the Born charges. A mode's diffusivity sums its couplings to the others by the heat flux, and we gave that sum's delta function a Gaussian's standard deviation of 1.1 meV, which is four spacings of the lower half of the modes. The modes have Bose–Einstein statistics, and the structure is frozen at every temperature. Anharmonicity, the long free paths of sound waves, any electrons' heat and a film's interfaces are left out.", "known_error": "It usually reads low, and it failed its check on films. For about 55 bulk oxide glasses at room temperature, it gave a median 0.8 of the measured value, and 0.65 to 1.1 for eight in ten. About a quarter of those were measured as diffusivities, which we multiplied by our own heat capacities. For 19 oxide and nitride films the median was 0.8 too, but that range was 0.5 to 1.6, and it predicted the changes between one laboratory's films no better than assuming none. In–Zn and In–Ga–Zn oxides read 0.45 to 0.75, and no oxide of Hf or Zr could be checked. Other temperatures are nearly unchecked, and the cold values can be much lower still, as Si₃N₄'s was at 100 K.", "cautions": ["Some of these results are doubtful; see the notes after them."], "at_300_k_w_per_m_k": 0.88, "along_x_y_and_z_at_300_k_w_per_m_k": [0.9, 0.868, 0.872], "by_temperature_w_per_m_k": {"100 K": 0.448, "150 K": 0.617, "200 K": 0.738, "250 K": 0.822, "300 K": 0.88, "400 K": 0.951, "500 K": 0.989, "600 K": 1.01}, "notes_on_the_results": {"cautions": ["In this cell, the Bragg reflections are near or over our limit for a glass, so there may be some crystalline order.", "In this cell, some interpolated modes away from Γ are imaginary, and are left out."]}}, "dielectric_response": {"method": "Perturbation theory in r²SCAN+rVV10 by our DFT code, on a shifted 2×2×2 mesh, with the ions' part from the harmonic modes at Γ. One soft mode can dominate that part in a cell.", "known_error": "These weren't themselves checked against measurements. In 356 oxide cells both constants were a median 2% above those of a method in VASP, whose static constant erred by about 25% against measured oxides. That one was 1.6 to 1.8 times too high for five of nine films with much La or Zr, and only 0.4 to 0.6 of the four highest measured constants, those of Nb₂O₅, SrTa₂O₆, LaLuO₃ and a bismuth borate.", "electronic_dielectric_constant": 5.15, "static_dielectric_constant": 30.0, "mean_born_charges_e": {"Hf": 4.9, "N": -3.22, "O": -2.66, "Y": 3.98, "Zr": 4.91}}, "run_times": ["r²SCAN+rVV10 relaxation, perturbation theory with a field and Allen–Feldman sums in our DFT code (98 atoms): 678 s on 16 vCPUs (AMD EPYC)."]}